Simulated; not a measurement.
{"formula": "Y2FeIn8", "space_group": "P4/mmm", "property": "electric field gradients and quadrupole couplings", "method": {"name": "r²SCAN", "program": "dft", "known_error": "In our tests on 74 crystals, none a known magnet or with a U, 83 quadrupole couplings lay typically 10% from the measured ones, but small ones can be far off, and in four salts with nearly degenerate d orbitals Fe's Mössbauer splittings were mostly 1.6 to 3 times too large."}, "notes": ["The gradients are for atoms at rest. Vzz is the tensor's principal value of largest size. A coupling is the size of eQVzz/h, for the isotope's tabulated quadrupole moment Q (Stone, IAEA, INDC(NDS)-0833, 2021). A site's number counts its element's sites in the structure's order.", "Spin–orbit coupling is left out, which can move the gradients at and beside In. In our tests it moved some heavy elements' by next to nothing, and Bi's in Bi₂Se₃ by over half.", "The gradients are those of the magnetic state, whose order, uneven filling of the orbitals or slight distortion can give a site a gradient or an asymmetry that the structure's symmetry forbids. Where it makes a site's atoms differ, the largest is given. An NQR line leaves out the hyperfine field of that order, which would split it.", "The remaining notes are on the crystal's structure and ground state.", "r²SCAN puts the magnetic metals Cr, Fe and Co too low in energy beside many of their compounds, so one that has been made can seem unstable, most of all where that element is among its competing phases.", "r²SCAN can give a metal moments that are too large, or that the real one lacks, and can choose the wrong order."], "caution": "Some of these results are doubtful; see the notes after them.", "values": {"sites": {"Y": {"Vzz_1e21_V_per_m2": -0.13, "asymmetry": 0.0}, "Fe": {"Vzz_1e21_V_per_m2": null}, "In1": {"Vzz_1e21_V_per_m2": 12.1, "asymmetry": 0.02, "Vzz_axis": "at right angles to c", "isotope": "115In", "quadrupole_coupling_size_MHz": 226, "highest_NQR_line_MHz": 37.7}, "In2": {"Vzz_1e21_V_per_m2": 11.3, "asymmetry": 0.0, "Vzz_axis": "along c", "isotope": "115In", "quadrupole_coupling_size_MHz": 212, "highest_NQR_line_MHz": 35.3}, "In3": {"Vzz_1e21_V_per_m2": 17.4, "asymmetry": 0.36, "Vzz_axis": "at right angles to c", "isotope": "115In", "quadrupole_coupling_size_MHz": 325, "highest_NQR_line_MHz": 53.6}}}, "structure": {"cell": {"a": 4.603, "c": 12.172}, "sites": [["Y", "2g", 0, 0, 0.3095], ["Fe", "1a", 0, 0, 0], ["In", "2e", 0, 0.5, 0.5], ["In", "2h", 0.5, 0.5, 0.3092], ["In", "4i", 0, 0.5, 0.1213]], "relaxed_in": "r²SCAN", "starting_structure": "a calculated one from the Open Quantum Materials Database"}, "ground_state": {"method": "r²SCAN", "program": "dft", "energy_above_hull_meV_per_atom": 22, "magnetic_order": "antiferromagnetic"}, "notes_on_the_results": {"notes": ["In 10²¹ V/m², Vzz comes out as +0.67 (asymmetry 0.00) at Fe. That isn't given as a value, since it changes much with the k-points.", "By Löwdin's projections, In1's p orbital along the axis of Vzz holds 0.56 electrons, and the two across it 0.73 each on average; In2's p orbital along the axis of Vzz holds 0.57 electrons, and the two across it 0.73 each on average; In3's p orbital along the axis of Vzz holds 0.55 electrons, and the two across it 0.78 each on average. These counts move charge from anions to cations, so they compare only between sites with like neighbours, and to about 0.03 electron. In our tests such counts followed large changes of a gradient, but not always those of about 10%.", "At Y, a coarser mesh of k-points may change the gradient by up to a quarter, or by 0.04 × 10²¹ V/m² where it is small."]}, "run_times": {"this_property": ["r²SCAN single point with electric field gradients, 2 runs (22 atoms, spin-polarised): 29 s (243 k-points) and 60 s (392 k-points) on 16 vCPUs (AMD EPYC).", "r²SCAN single point (22 atoms, 243 k-points, spin-polarised): 55 s on 16 vCPUs (AMD EPYC).", "Together these used 38 vCPU-minutes."]}}